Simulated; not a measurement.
{"formula": "Sr3Cr2O8", "space_group": "C2", "property": "relaxed structure and formation energy", "method": {"name": "r²SCAN+U (U = 1 eV on Cr)", "program": "dft", "known_error": "On oxides and halides with a U in our tests, it missed measured formation enthalpies by 0.03 eV per atom and volumes by 1% on average. Its competing phases and elements may have used one too. Put on one zero, their energies agreed within 0.13 meV per atom in nine of ten, but about one magnetic run in fifty ended in another state."}, "notes": ["A learned potential took the relaxation's first steps, and DFT finished it. No distortion of lower symmetry was looked for, except any that an order of spins or orbitals brings, so the crystal may be unstable against one.", "The hull is built from a list of measured and predicted phases of these elements, in the same method. Most of those were relaxed by a learned potential and then loosely by DFT, which in a few left the potential's cell as it was.", "The energies of the metals with a U, and of O₂, F₂ and Cl₂, each have a shift that is fitted to measured formation enthalpies.", "A label such as Sr1 counts that element's sites, in the structure's order.", "The formation energy is relative to fcc Sr (ferromagnetic in r²SCAN, unlike the real metal; the moments lower that metal by about 8 meV per Sr atom), Cr's fitted energy and O₂'s fitted energy.", "r²SCAN+U can choose the wrong magnetic order, or give one to a crystal that really has none.", "With a U, an order of the d orbitals can distort a crystal far more than it really does."], "caution": "Some of these results are doubtful; see the notes after them.", "structure": {"cell": {"a": 9.631, "b": 5.56, "c": 7.441, "beta": 115.4}, "sites": [["Sr", "2a", 0, 0, 0], ["Sr", "4c", 0.203, 0.0361, 0.6096], ["Cr", "4c", 0.0943, 0.5353, 0.7832], ["O", "4c", 0.013, 0.2819, 0.2976], ["O", "4c", 0.0217, 0.7782, 0.3134], ["O", "4c", 0.175, 0.5795, 0.0303], ["O", "4c", 0.2312, 0.5323, 0.6956]], "relaxed_in": "r²SCAN+U (U = 1 eV on Cr)", "before_relaxation": {"source": "a measured one from the Crystallography Open Database", "space_group": "R-3m", "cell": {"a": 5.562, "c": 20.221}, "sites": [["Sr", "3a", 0, 0, 0], ["Sr", "6c", 0, 0, 0.203], ["Cr", "6c", 0, 0, 0.405], ["O", "6c", 0, 0, 0.323], ["O", "18h", 0.164, 0.836, 0.103]]}}, "values": {"formation_energy_eV_per_atom": -2.668, "energy_above_hull_meV_per_atom": 0, "band_gap_eV": 0.5, "gap_is_direct": false, "least_direct_gap_eV": 0.56, "density_g_per_cm3": 4.57, "volume_Å3_per_atom": 13.84, "magnetic_order": "ferromagnetic", "kind_of_order_is_decided_in_this_method": true, "net_moment_μB_per_formula_unit": 2.0, "dimensions_of_bonding": 3, "is_polar": true, "nearest_neighbours_Å": {"Cr–O": 1.68, "Sr–O": 2.43}, "neighbours": {"Sr1": "10 O (8 at 2.57 to 2.83 and 2 at 3.26 Å) [2 more O at 3.60 Å]", "Sr2": "10 O at 2.43 to 2.89 Å", "Cr": "4 O (1 at 1.68 and 3 at 1.70 Å) [CrO₄ tetrahedron, angles 105 to 116°]", "O1, O2 and O4": "1 Cr at 1.70 Å and 4 Sr at 2.57 to 2.89 Å", "O3": "1 Cr at 1.68 Å and 3 Sr (1 at 2.43, 1 at 2.83 and 1 at 3.26 Å)"}, "shortest_distances_of_other_pairs_Å": {"Sr–Cr": 3.37, "Sr–Sr": 3.53, "Cr–Cr": 3.81}, "lowest_mixture_of_other_formulas": [{"formula": "Sr2CrO4", "space_group": "Pna2_1", "share_of_atoms": 0.538, "formation_energy_eV_per_atom": -2.801, "structure_is_from": "the Materials Project"}, {"formula": "SrCrO4", "space_group": "P2_1/c", "share_of_atoms": 0.462, "formation_energy_eV_per_atom": -2.479, "structure_is_from": "the Materials Project"}], "energy_above_that_mixture_meV_per_atom": -15}, "measured": ["Measured at an unlisted temperature, in space group R-3m: a = 5.562 Å and c = 20.221 Å (Cuno and Müller-Buschbaum, Zeitschrift für anorganische und allgemeine Chemie, 1989; COD 2002131). The relaxed volume is 0.3% smaller. The relaxed crystal is less symmetric than the measured one: its cell's shape differs by strains of up to 0.2%, and its atoms are displaced by up to 0.23 Å.", "Measured on Sr3Cr2O8 (monoclinic, orbitally ordered, C2/c): saturation moment per atom 0.1515 μB (single crystal, in a saturating field, 1.5 K, pulsed high-field magnetisation).", "Measured on Sr3Cr2O8 (R-3m): volume 13.89 Å³/atom (diffraction)."], "notes_on_the_results": {"notes": ["The crystal's relaxation began in space group R-3m with 13 atoms in the primitive cell, and didn't keep that symmetry.", "Through its 10 O, Sr1 shares faces with 6 Sr, edges with 2 Sr and 4 Cr, and corners with 4 Sr and 2 Cr. Through its 10 O, Sr2 shares faces with 6 Sr, edges with 1 Sr and 3 Cr, and corners with 6 Sr and 4 Cr. Through its 4 O, Cr shares edges with 5 Sr, and corners with 5 Sr.", "Another structure of this formula, one from the Materials Project in space group P2/c, is level with the crystal, and has nearly the same volume.", "Occupations of the d shells' natural orbitals, out of 1 for each spin, with U = 1 eV on Cr: Cr, majority 0.96, 0.44, 0.43, 0.42, 0.38 and minority 0.39, 0.38, 0.36, 0.33, 0.27.", "The electrons with a U may settle in several states, and this is the lowest that a search found in this cell. The orbitals with a U have less symmetry than the starting structure, and the atoms were free to follow.", "The band gap is indirect, from the zone-boundary point k = (0.5, 0.5, 0) to a point near k = (0.39, 0.25, 0.36). Both edges of the gap belong to the majority spin. The least direct gap within one spin lies at a point near k = (0.48, 0.4, 0.3). Here k is in the reciprocal axes of the conventional cell.", "In our tests on oxides of tetravalent or pentavalent Cr, so narrow a gap in r²SCAN with a U was typically a quarter of HSE06's. So it may be several times too narrow, though the only one that we could set against measurement was too wide."]}, "run_times": {"relaxation_and_ground_state": ["r²SCAN+U single point, 2 runs (13 atoms, 4×4×4 k-mesh, spin-polarised): 11 to 13 s each on 4 vCPUs (AMD EPYC).", "r²SCAN+U search for the lowest filling of the orbitals, 3 runs (13 atoms, 16 k-points, spin-polarised, light settings): 7 to 83 s each on 4 vCPUs, summing to 2.4 min.", "r²SCAN+U single point, 10 runs (13 atoms): from 7 s (30 k-points, spin-polarised, light settings) to 22 s (48 k-points, spin-polarised) on 4 vCPUs, summing to 2.4 min.", "r²SCAN+U single point, 14 runs (spin-polarised): from 13 s (26 atoms, 60 k-points, light settings) to 46 s (52 atoms, 36 k-points, light settings) on 16 vCPUs, summing to 5.3 min.", "r²SCAN+U relaxation, 2 runs (13 atoms, spin-polarised): 16 s (108 k-points, 5 steps) and 25 s (128 k-points, 8 steps) on 16 vCPUs (AMD EPYC).", "r²SCAN+U single point with band energies, 2 runs (13 atoms, 240 k-points, spin-polarised): 21 s (bands at 52 k-points) and 36 s (bands at 188 k-points) on 16 vCPUs (AMD EPYC).", "Together these used 2.2 vCPU-hours."]}}